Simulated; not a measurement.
{"formula": "Ba2RhC2", "space_group": "P-3m1", "property": "orbital make-up of the electronic states", "method": {"name": "r²SCAN, with Löwdin's projections of the states", "program": "our DFT code", "known_error": "In our tests on 61 crystals, our DFT code and VASP agreed within 0.05 eV on a centre and 1 point on a share nine times in ten, but another choice of orbitals often changes a share by 10 to 60% of itself, and typically moves a centre by 0.1 eV, or by 0.3 for an early metal's d and 0.7 for a metal's p."}, "notes": ["Our DFT code projects the states on free atoms' orbitals, made orthogonal by Löwdin's method, and our own script averages over energy, so counts and shares are approximate.", "A shell's centre is the mean energy of the middle 80% of its filled states, over all its element's atoms, and its marks are the means around their 10% and 90% points. Its count includes its share of the bonds, so a formally empty shell has one too.", "Energies are from the Fermi level, and states are counted down to −12 eV, or −17 for Ba 5p and C 2p. A shell may have gaps between its marks, so its centre is a mean and needn't be a level. Weight in a distant band can pull a mark far out, and the centre too.", "Densities of states are of both spins, and are converged to about 5%, except beside narrow peaks and in dips. Those at the Fermi level are averaged over about 0.1 eV, so beside a steep edge they take in its tail.", "The rest of the states lies in shells that aren't named, such as most elements' outer s, or in no orbital, as between the atoms. Most metals' empty p shells aren't projected on, so their neighbours' counts and shares take in part of that weight.", "The empty d shell of Ba is projected on for the shares, and not for the counts.", "The d shell of Ba is wide enough to take in part of the neighbours' states, so its weight at the Fermi level can be too high.", "These states are calculated without spin–orbit coupling, which would split Ba 5p."], "values": {"filled_shells": {"Ba 5p": {"electrons_per_atom": 6.0, "centre_eV": -14.42, "lower_mark_eV": -14.9, "upper_mark_eV": -14.0}, "Rh 4d": {"electrons_per_atom": 8.6, "centre_eV": -2.58, "lower_mark_eV": -5.1, "upper_mark_eV": -1.8}, "C 2p": {"electrons_per_atom": 3.4, "centre_eV": -5.14, "lower_mark_eV": -11.2, "upper_mark_eV": -2.1}}, "states_at_the_fermi_level_per_eV_per_atom": 0.81, "mean_states_per_eV_per_atom_in_ranges_from_the_fermi_level": {"−1.5 to 0 eV": 0.21, "−0.3 to 0 eV": 0.47, "0 to 0.3 eV": 0.78, "0 to 1.5 eV": 0.62}, "shares_at_the_fermi_level_percent": {"Ba 5d": 57, "C 2p": 12, "Rh 4d": 8, "the rest": 23}, "states_at_the_fermi_level_per_eV_per_atom_of_its_element": {"Ba 5d": 1.16, "Rh 4d": 0.34, "C 2p": 0.24}}, "structure": {"cell": {"a": 5.058, "c": 5.321}, "sites": [["Ba", "2d", "1/3", "2/3", 0.2706], ["Rh", "1a", 0, 0, 0], ["C", "2c", 0, 0, 0.378]], "relaxed_in": "r²SCAN", "starting_structure": "a calculated one, made by putting other elements into a structure from the Materials Project or the Crystallography Open Database and relaxing it with the learned potential PET-OMat"}, "ground_state": {"method": "r²SCAN", "program": "our DFT code", "energy_above_hull_meV_per_atom": 0, "magnetic_order": "none"}, "notes_on_the_results": {"notes": ["Within 1.5 eV of the Fermi level the density of states, per eV and atom and averaged over about 0.1 eV, is highest (0.88) at +0.55 eV. It stays above half of that from −0.13 to +1.28 eV. Unaveraged, it is under 0.002, as in a gap or a very light band, from about −1.23 to −0.73 eV."]}, "run_times": {"this_property": ["Our DFT code, r²SCAN single point with density of states, 2 runs (5 atoms, 448 k-points, 2,925-point k-mesh for the density of states): 29 to 31 s each on 4 vCPUs (AMD EPYC).", "Of these, the runs added for the analysis of the shells (methods run: r²SCAN) used 1.9 vCPU-minutes.", "Of these, the runs added for the analysis of the Fermi level (methods run: r²SCAN) used 2.1 vCPU-minutes.", "A calculation may also rest on runs that weren't added for it."]}}